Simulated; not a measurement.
{"formula": "Y6SnTe3Se2", "space_group": "C2/m", "property": "electric field gradients and quadrupole couplings", "method": {"name": "r²SCAN+rVV10", "program": "dft", "known_error": "In our tests on 74 crystals, 83 quadrupole couplings of various elements lay typically 10% from the measured ones, and within 25% four times in five, though small ones can be far off."}, "notes": ["The gradients are for atoms at rest. Vzz is the tensor's principal value of largest size. A site's number counts its element's sites in the structure's order.", "Spin–orbit coupling is left out, which can move the gradients at and beside Sn and Te. In our tests it moved some heavy elements' by next to nothing, and Bi's in Bi₂Se₃ by over half."], "caution": "Some of these results are doubtful; see the notes after them.", "values": {"sites": {"Y1": {"Vzz_1e21_V_per_m2": -4.03, "asymmetry": 0.08}, "Y2": {"Vzz_1e21_V_per_m2": -4.1, "asymmetry": 0.03}, "Sn": {"Vzz_1e21_V_per_m2": null}, "Te1": {"Vzz_1e21_V_per_m2": -3.62, "asymmetry": 0.66}, "Te2": {"Vzz_1e21_V_per_m2": 2.73, "asymmetry": 0.7}, "Se": {"Vzz_1e21_V_per_m2": 0.76, "asymmetry": 0.26, "Vzz_axis": "at 59° to its shortest bond (to Y)"}}}, "structure": {"cell": {"a": 7.337, "b": 12.687, "c": 7.479, "beta": 109.03}, "sites": [["Y", "4i", 0.2659, 0, 0.7763], ["Y", "8j", 0.2455, 0.1699, 0.226], ["Sn", "2a", 0, 0, 0], ["Te", "2d", 0, 0.5, 0.5], ["Te", "4h", 0, 0.1644, 0.5], ["Se", "4g", 0, 0.3329, 0]], "relaxed_in": "r²SCAN+rVV10", "starting_structure": "a calculated one from the Alexandria database"}, "ground_state": {"method": "r²SCAN+rVV10", "program": "dft", "energy_above_hull_meV_per_atom": 24, "magnetic_order": "none"}, "notes_on_the_results": {"notes": ["In 10²¹ V/m², Vzz comes out as +0.68 (asymmetry 0.20) at Sn. That isn't given as a value, since it changes much with the k-points.", "At Se, a coarser mesh of k-points changes the gradient by 10%.", "By Löwdin's projections, Se's p orbital along the axis of Vzz holds 1.56 electrons, and the two across it 1.55 each on average. These counts move charge from anions to cations, so they compare only between sites with like neighbours, and to about 0.03 electron. In our tests an imbalance of under 0.2 electron followed the gradient poorly.", "At Y1, Y2, Te1 and Te2, a coarser mesh of k-points may change the gradient by up to a quarter, or by 0.04 × 10²¹ V/m² where it is small."]}, "run_times": {"this_property": ["r²SCAN+rVV10 single point with electric field gradients, 2 runs (12 atoms): 18 s (256 k-points) and 32 s (576 k-points) on 16 vCPUs (AMD EPYC).", "r²SCAN+rVV10 single point (12 atoms, 256 k-points): 27 s on 16 vCPUs (AMD EPYC).", "Together these used 21 vCPU-minutes."]}}